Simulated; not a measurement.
{"formula": "Tl2HgSnSe4", "space_group": "I-42m", "property": "Mössbauer parameters", "of": {"nucleus": "119Sn"}, "method": {"name": "r²SCAN+rVV10", "program": "dft", "known_error": "In our tests its isomer shifts missed 27 measured ones by 0.12 mm/s on average, and its splittings were typically a quarter off, and too large for tin(II)."}, "notes": ["The parameters are for atoms at rest. Velocities are for the γ ray of 23.87 keV. The splitting has the sign of eQVzz, for the excited level's tabulated quadrupole moment Q of −132 mb (Stone, IAEA, INDC(NDS)-0833, 2021).", "The isomer shift is against CaSnO₃ or SnO₂, from the density at the nucleus by a straight line that is fitted to the measured shifts of 27 sites. How well it ranks similar crystals hasn't been tested.", "Spin–orbit coupling is left out, which can move the gradients at and beside Tl, Hg and Sn. In our tests it moved some heavy elements' by next to nothing, and Bi's in Bi₂Se₃ by over half.", "The remaining notes are on the crystal's structure and ground state.", "Without spin–orbit coupling, a narrow gap in r²SCAN+rVV10 of a compound of Sb, Te, Hg or Tl can be too wide as well as too narrow."], "structure": {"cell": {"a": 8.029, "c": 6.931}, "sites": [["Tl", "4c", 0, 0.5, 0], ["Hg", "2a", 0, 0, 0], ["Sn", "2b", 0, 0, 0.5], ["Se", "8i", 0.1749, 0.1749, 0.2681]], "relaxed_in": "r²SCAN+rVV10", "starting_structure": "a calculated one from the Materials Project"}, "values": {"sites": {"Sn": {"isomer_shift_mm_per_s": 1.62, "quadrupole_splitting_mm_per_s": 0.11, "Vzz_1e21_V_per_m2": -1.27, "asymmetry": 0, "Vzz_axis": "along c"}}}, "ground_state": {"method": "r²SCAN+rVV10", "program": "dft", "energy_above_hull_meV_per_atom": 0, "magnetic_order": "none"}, "notes_on_the_results": {"notes": ["By Löwdin's projections, Sn's valence shell holds 1.26 s and 2.06 p electrons, of which the p orbital along the axis of Vzz holds 0.70 electrons, and the two across it 0.68 each on average. These counts move charge from anions to cations, so they compare only between sites with like neighbours, and to about 0.03 electron. In our tests an imbalance of under 0.2 electron followed the gradient poorly. In a few test crystals an s electron was worth about +3.6 mm/s of shift, and a p electron −0.4."]}, "run_times": {"this_property": ["r²SCAN+rVV10 single point with electric field gradients (8 atoms, 192 k-points): 26 s on 4 vCPUs (AMD EPYC).", "r²SCAN+rVV10 single point (8 atoms, 192 k-points): 36 s on 4 vCPUs (AMD EPYC).", "Together these used 4.1 vCPU-minutes."]}}